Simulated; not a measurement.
{"formula": "Pm2O3", "space_group": "C2/m", "property": "infrared spectrum", "method": {"name": "r²SCAN, from the harmonic vibrations at Γ and the Born charges", "program": "our DFT code", "known_error": "In our tests of r²SCAN on 200 measured infrared and Raman lines of 41 crystals, half of the frequencies were within 1.6% and nine in ten within 7%, soft ones worst, but no intensity was compared with a measurement; none of those tests used our PAW files with 4f in the core."}, "notes": ["By symmetry, the optical modes are 14Ag + 7Bg, seen in Raman spectra alone; and 7Au + 14Bu, seen in infrared spectra alone.", "Only a few kinds of bond are examined in naming a mode's motion, so it may also stretch others.", "The lines are at their harmonic, transverse frequencies. Stability away from Γ wasn't calculated. Intensities are areas, averaged over directions and for a mole of the formula as it's written. A relative one has the largest as 100, and is null where symmetry forbids the line. Brackets give the direction of the field that is absorbed. Only the main shares of the kinetic energy are given.", "The remaining notes are on the crystal's structure and ground state.", "Pm is calculated as trivalent, with its 4f electrons held in the core, so their moment and levels are left out. Its PAW file is pslibrary's, regenerated with an added f projector that was set by agreement with VASP.", "The gap in r²SCAN is usually too narrow, but the 4f levels that are left out, above all Pr's and Tb's, can really lie inside a wide gap, and make the real one narrower still."], "caution": "Some of these results are doubtful; see the notes after them.", "structure": {"cell": {"a": 14.33, "b": 3.651, "c": 8.932, "beta": 99.88}, "sites": [["Pm", "4i", 0.1348, 0, 0.4883], ["Pm", "4i", 0.1903, 0, 0.1378], ["Pm", "4i", 0.4662, 0, 0.1883], ["O", "2a", 0, 0, 0], ["O", "4i", 0.0266, 0, 0.6557], ["O", "4i", 0.297, 0, 0.3737], ["O", "4i", 0.3247, 0, 0.0273], ["O", "4i", 0.371, 0, 0.7148]], "relaxed_in": "r²SCAN", "starting_structure": "a calculated one from the Open Quantum Materials Database"}, "values": {"infrared_active_lines": 21, "strongest_line_cm-1": 233, "its_intensity_km_per_mol": 761, "total_intensity_km_per_mol": 4362, "highest_polar_longitudinal_frequency_cm-1": 601, "lines": [{"frequency_cm-1": 62, "symmetry": "Bu (⊥ b)", "relative_intensity": 17, "raman_active": false, "kinetic_energy": "Pm 68%, O 32%"}, {"frequency_cm-1": 69, "symmetry": "Bg", "relative_intensity": null, "raman_active": true, "kinetic_energy": "Pm 93%"}, {"frequency_cm-1": 71, "symmetry": "Au (∥ b)", "relative_intensity": 2, "raman_active": false, "kinetic_energy": "Pm 91%"}, {"frequency_cm-1": 86, "symmetry": "Ag", "relative_intensity": null, "raman_active": true, "kinetic_energy": "Pm 95%"}, {"frequency_cm-1": 100, "symmetry": "Bg", "relative_intensity": null, "raman_active": true, "kinetic_energy": "Pm 97%"}, {"frequency_cm-1": 102, "symmetry": "Au (∥ b)", "relative_intensity": 0, "raman_active": false, "kinetic_energy": "Pm 97%"}, {"frequency_cm-1": 105, "symmetry": "Bu (⊥ b)", "relative_intensity": 3, "raman_active": false, "kinetic_energy": "Pm 94%"}, {"frequency_cm-1": 109, "symmetry": "Ag", "relative_intensity": null, "raman_active": true, "kinetic_energy": "Pm 89%"}, {"frequency_cm-1": 118, "symmetry": "Ag", "relative_intensity": null, "raman_active": true, "kinetic_energy": "Pm 82%, O 18%"}, {"frequency_cm-1": 119, "symmetry": "Bg", "relative_intensity": null, "raman_active": true, "kinetic_energy": "Pm 97%"}, {"frequency_cm-1": 132, "symmetry": "Bu (⊥ b)", "relative_intensity": 11, "raman_active": false, "kinetic_energy": "Pm 60%, O 40%"}, {"frequency_cm-1": 154, "symmetry": "Ag", "relative_intensity": null, "raman_active": true, "kinetic_energy": "Pm 78%, O 22%"}, {"frequency_cm-1": 171, "symmetry": "Bu (⊥ b)", "relative_intensity": 33, "raman_active": false, "kinetic_energy": "Pm 54%, O 46%"}, {"frequency_cm-1": 182, "symmetry": "Ag", "relative_intensity": null, "raman_active": true, "kinetic_energy": "Pm 93%"}, {"frequency_cm-1": 210, "symmetry": "Bu (⊥ b)", "relative_intensity": 34, "raman_active": false, "kinetic_energy": "Pm 67%, O 33%"}, {"frequency_cm-1": 225, "symmetry": "Ag", "relative_intensity": null, "raman_active": true, "kinetic_energy": "Pm 92%"}, {"frequency_cm-1": 233, "symmetry": "Au (∥ b)", "relative_intensity": 100, "raman_active": false, "kinetic_energy": "O 91%", "motion": "stretches Pm–O"}, {"frequency_cm-1": 241, "symmetry": "Bu (⊥ b)", "relative_intensity": 32, "raman_active": false, "kinetic_energy": "O 64%, Pm 36%"}, {"frequency_cm-1": 250, "symmetry": "Ag", "relative_intensity": null, "raman_active": true, "kinetic_energy": "O 53%, Pm 47%"}, {"frequency_cm-1": 257, "symmetry": "Ag", "relative_intensity": null, "raman_active": true, "kinetic_energy": "O 93%", "motion": "stretches Pm–O"}, {"frequency_cm-1": 266, "symmetry": "Bu (⊥ b)", "relative_intensity": 91, "raman_active": false, "kinetic_energy": "O 90%", "motion": "stretches Pm–O"}, {"frequency_cm-1": 270, "symmetry": "Bu (⊥ b)", "relative_intensity": 20, "raman_active": false, "kinetic_energy": "O 83%, Pm 17%", "motion": "stretches Pm–O"}, {"frequency_cm-1": 282, "symmetry": "Au (∥ b)", "relative_intensity": 39, "raman_active": false, "kinetic_energy": "O 97%", "motion": "stretches Pm–O"}, {"frequency_cm-1": 289, "symmetry": "Bg", "relative_intensity": null, "raman_active": true, "kinetic_energy": "O 96%", "motion": "stretches Pm–O"}, {"frequency_cm-1": 348, "symmetry": "Au (∥ b)", "relative_intensity": 7, "raman_active": false, "kinetic_energy": "O 93%", "motion": "stretches Pm–O"}, {"frequency_cm-1": 359, "symmetry": "Bu (⊥ b)", "relative_intensity": 86, "raman_active": false, "kinetic_energy": "O 92%", "motion": "stretches Pm–O"}, {"frequency_cm-1": 373, "symmetry": "Ag", "relative_intensity": null, "raman_active": true, "kinetic_energy": "O 96%", "motion": "stretches Pm–O"}, {"frequency_cm-1": 376, "symmetry": "Bg", "relative_intensity": null, "raman_active": true, "kinetic_energy": "O 96%", "motion": "stretches Pm–O"}, {"frequency_cm-1": 391, "symmetry": "Au (∥ b)", "relative_intensity": 22, "raman_active": false, "kinetic_energy": "O 97%", "motion": "stretches Pm–O"}, {"frequency_cm-1": 397, "symmetry": "Bu (⊥ b)", "relative_intensity": 14, "raman_active": false, "kinetic_energy": "O 97%", "motion": "stretches Pm–O"}, {"frequency_cm-1": 400, "symmetry": "Ag", "relative_intensity": null, "raman_active": true, "kinetic_energy": "O 98%", "motion": "stretches Pm–O"}, {"frequency_cm-1": 411, "symmetry": "Bg", "relative_intensity": null, "raman_active": true, "kinetic_energy": "O 96%", "motion": "stretches Pm–O"}, {"frequency_cm-1": 422, "symmetry": "Bg", "relative_intensity": null, "raman_active": true, "kinetic_energy": "O 98%", "motion": "stretches Pm–O"}, {"frequency_cm-1": 423, "symmetry": "Au (∥ b)", "relative_intensity": 25, "raman_active": false, "kinetic_energy": "O 96%", "motion": "stretches Pm–O"}, {"frequency_cm-1": 431, "symmetry": "Ag", "relative_intensity": null, "raman_active": true, "kinetic_energy": "O 96%", "motion": "stretches Pm–O"}, {"frequency_cm-1": 437, "symmetry": "Bu (⊥ b)", "relative_intensity": 13, "raman_active": false, "kinetic_energy": "O 96%", "motion": "stretches Pm–O"}, {"frequency_cm-1": 469, "symmetry": "Ag", "relative_intensity": null, "raman_active": true, "kinetic_energy": "O 98%", "motion": "stretches Pm–O"}, {"frequency_cm-1": 507, "symmetry": "Bu (⊥ b)", "relative_intensity": 16, "raman_active": false, "kinetic_energy": "O 99%", "motion": "stretches Pm–O"}, {"frequency_cm-1": 532, "symmetry": "Bu (⊥ b)", "relative_intensity": 6, "raman_active": false, "kinetic_energy": "O 99%", "motion": "stretches Pm–O"}, {"frequency_cm-1": 569, "symmetry": "Bu (⊥ b)", "relative_intensity": 0, "raman_active": false, "kinetic_energy": "O 95%", "motion": "stretches Pm–O"}, {"frequency_cm-1": 570, "symmetry": "Ag", "relative_intensity": null, "raman_active": true, "kinetic_energy": "O 95%", "motion": "stretches Pm–O"}, {"frequency_cm-1": 579, "symmetry": "Ag", "relative_intensity": null, "raman_active": true, "kinetic_energy": "O 99%", "motion": "stretches Pm–O"}]}, "ground_state": {"method": "r²SCAN", "program": "our DFT code", "energy_above_hull_meV_per_atom": 11, "magnetic_order_without_4f_moments": "none"}, "notes_on_the_results": {"notes": ["The second strongest line, at 266 cm⁻¹, is 91% as strong as the strongest, so a small error could make them change places.", "The Born charges, as means over directions and each element's atoms, are 3.90 for Pm and −2.60 for O. A line's dipole needn't follow from the mean Born charges, since their principal values run from −3.09 to −2.04 for O.", "The remaining notes are on the crystal's structure and ground state.", "The crystal lies 11 meV per atom above another structure of this formula, one from the Materials Project in space group Ia-3."]}, "run_times": {"this_property": ["Our DFT code, r²SCAN DFPT Γ-point phonons, permittivity and Born charges with their ground state (15 atoms, 60 k-points, 80-point k-mesh for the field's response in a reduced basis, 192-point k-mesh for the sum of the electric susceptibility): 10 min on 16 vCPUs (Intel Xeon)."]}}